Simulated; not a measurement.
{"formula": "ScCo5P2", "space_group": "Immm", "property": "relaxed structure and formation energy", "method": {"name": "r²SCAN", "program": "dft", "known_error": "On magnetic metals in our tests, it missed measured formation enthalpies by 0.08 eV per atom and volumes by 2% on average. Its competing phases and elements may have used any of our builds. Put on one zero, their energies agreed within 0.13 meV per atom in nine of ten, but about one magnetic run in fifty ended in another state."}, "notes": ["A learned potential took the relaxation's first steps, and DFT finished it. No distortion of lower symmetry was looked for, except any that an order of spins or orbitals brings, so the crystal may be unstable against one.", "The hull is built from a list of measured and predicted phases of these elements, in the same method. Most of those were relaxed by a learned potential and then loosely by DFT, which in a few left the potential's cell as it was.", "In our tests the cohesive energies of 22 transition metals missed by 0.4 eV per atom on average, and a compound carries its elements' errors in proportion.", "The states at the Fermi level are averaged over about 0.1 eV.", "A label such as Co1 counts that element's sites, in the structure's order.", "The formation energy is relative to hcp Sc (ferromagnetic in r²SCAN, unlike the real metal; the moments lower that metal by about 40 meV per Sc atom), ferromagnetic fcc Co (lower in r²SCAN than its usual form) and black P (measured enthalpies usually start from red P or else from white P, which lies higher).", "Our list of phases has no other structure of this formula, so none was compared.", "r²SCAN puts the magnetic metals Cr, Fe and Co too low in energy beside many of their compounds, so one that has been made can seem unstable, most of all where that element is among its competing phases. In our tests, the formation energies of CoSb, Co₂P, Zr₂Co, HfCo₂, FeGe, FeSi and Cr₃Si lay about 0.1 to 0.2 eV per atom above measured ones, but those of Pt's alloys with Cr or Fe (CrPt₃, FePt, FePt₃ and Fe₃Pt) lay about as far below.", "r²SCAN can give a metal moments that are too large, or that the real one lacks, and can choose the wrong order."], "values": {"formation_energy_eV_per_atom": -0.519, "energy_above_hull_meV_per_atom": 139, "cohesive_energy_eV_per_atom": 4.82, "band_gap_eV": 0.0, "states_at_fermi_level_per_eV_per_atom": 0.54, "unenhanced_sommerfeld_coefficient_mJ_per_K2_per_mol_of_atoms": 1.27, "density_g_per_cm3": 7.0, "volume_Å3_per_atom": 11.91, "magnetic_order": "antiferromagnetic", "kind_of_order_is_decided_in_this_method": true, "net_moment_μB_per_formula_unit": 0.0, "dimensions_of_bonding": 3, "is_polar": false, "nearest_neighbours_Å": {"Co–P": 2.15, "Sc–P": 2.75}, "neighbours": {"Sc": "4 P at 2.75 Å, 14 Co (8 at 2.91, 2 at 3.20 and 4 at 3.28 Å) and 2 Sc at 3.46 Å", "Co1": "2 P at 2.17 Å (180° apart), 8 Co at 2.47 Å and 2 Sc at 3.20 Å", "Co2": "3 P (1 at 2.15 and 2 at 2.31 Å), 6 Co (3 at 2.47, 1 at 2.53 and 2 at 2.59 Å) and 2 Sc at 2.91 Å", "P": "7 Co (2 at 2.15, 1 at 2.17 and 4 at 2.31 Å) and 2 Sc at 2.75 Å"}, "lowest_mixture_of_other_formulas": [{"formula": "ScCo5P3", "space_group": "Pnma", "share_of_atoms": 0.562, "formation_energy_eV_per_atom": -0.786, "structure_is_from": "the Materials Project"}, {"formula": "Co", "share_of_atoms": 0.25}, {"formula": "ScCoP", "space_group": "Pnma", "share_of_atoms": 0.188, "formation_energy_eV_per_atom": -1.15, "structure_is_from": "the Materials Project"}], "energy_above_that_mixture_meV_per_atom": 139}, "structure": {"cell": {"a": 3.457, "b": 6.404, "c": 8.609}, "sites": [["Sc", "2a", 0, 0, 0], ["Co", "2d", 0.5, 0, 0.5], ["Co", "8l", 0, 0.1927, 0.3532], ["P", "4j", 0.5, 0, 0.248]], "relaxed_in": "r²SCAN", "before_relaxation": {"source": "a calculated one from the Alexandria database", "space_group": "Immm", "cell": {"a": 3.489, "b": 6.365, "c": 8.64}, "sites": [["Sc", "2a", 0, 0, 0], ["Co", "2d", 0.5, 0, 0.5], ["Co", "8l", 0, 0.1932, 0.3534], ["P", "4j", 0.5, 0, 0.2504]]}}, "notes_on_the_results": {"notes": ["Through its 4 P, Sc shares edges with 2 Sc and 4 Co, and corners with 20 Co. Through its 2 P, Co1 shares corners with 4 Sc and 12 Co (Co–P–Co 67 to 114°). Through its 3 P, Co2 shares edges with 1 Sc and 3 Co, and corners with 4 Sc and 12 Co (Co–P–Co 67 to 134°)."]}, "run_times": {"relaxation_and_ground_state": ["The learned potential PET-OMat, first guess at the structure, which DFT may not use (8 atoms): 8 s on 4 vCPUs (Intel Xeon).", "r²SCAN single point, 7 runs (8 atoms): from 8 s (576 k-points, light settings) to 46 s (576 k-points, spin-polarised, light settings) on 4 vCPUs, summing to 3.2 min.", "r²SCAN single point, 13 runs (spin-polarised): from 8 s (8 atoms, 576 k-points, light settings) to 25 s (16 atoms, 288 k-points, light settings) on 16 vCPUs, summing to 3.6 min.", "r²SCAN relaxation, 3 runs (spin-polarised): from 12 s (8 atoms, 432 k-points, 6 steps) to 16 s (16 atoms, 192 k-points, 6 steps) on 16 vCPUs (AMD EPYC), summing to 40 s.", "r²SCAN single point with band energies (16 atoms, 540 k-points, bands at 220 k-points, spin-polarised): 1.8 min on 16 vCPUs (Intel Xeon).", "Together these used 1.8 vCPU-hours."]}}